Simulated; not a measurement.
{"series": "Capture at the levels of Au_In in zinc-blende InP", "what_changes": "the charge", "about": "These values are gathered from the members' own records, and the series may have further members that aren't given here. A pair of members is compared in the methods that have both. The methods disagree on it if two put it in opposite orders, each by more than any stated margin, and it's otherwise too close to tell if one is within that margin. Signs are counted likewise. A percentage is null where the mean size is within the margin. Agreement between methods doesn't show that they're right.", "quantities": [{"quantity": "the level above the valence band, in eV", "methods_and_checks": ["DFT, in supercells of 120 to 224 sites, with the screened hybrid HSE06, r²SCAN with 1/ε∞ of exact exchange (DD-r²SCAN), the middle-range hybrid HISS and plain r²SCAN. Each has its own band edges and its own curves, along the line between the two charges' minima. A small v is a vacancy. HSE06's levels passed their lab check, missing 55 measured ones, mostly in Si, Ge and GaN, by 0.13 eV on average (10% of the gap), while HISS's and r²SCAN's failed it. HSE06's differences within a host missed by 0.14 eV, nearly their own mean size, its only three in oxides were about 0.4 eV too shallow, and no gate oxide or silicon nitride was checked."], "members": [{"member": "(+1/0)", "note": "Its own record has further notes. It's outside the gap in r²SCAN.", "HSE06": 0.05, "DD-r²SCAN": 0.11, "HISS": 0.12, "r²SCAN": -0.03}, {"member": "(0/-1)", "note": "Its own record has further notes.", "HSE06": 0.47, "DD-r²SCAN": 0.53, "HISS": 0.58, "r²SCAN": 0.36}, {"member": "(-1/-2)", "HSE06": 0.84, "DD-r²SCAN": 0.9, "r²SCAN": 0.69}]}, {"quantity": "the mean of the two charges' relaxation energies, in eV", "methods_and_checks": ["DFT, in supercells of 120 to 224 sites, with the screened hybrid HSE06, r²SCAN with 1/ε∞ of exact exchange (DD-r²SCAN), the middle-range hybrid HISS and plain r²SCAN. Each has its own band edges and its own curves, along the line between the two charges' minima. A small v is a vacancy. These missed their lab check: 20 in HSE06, mostly in GaN, were too large by 0.17 eV on average (53% of their mean), as an offset and not a factor, though changes within a host were good to 28%."], "members": [{"member": "(+1/0)", "note": "Its own record has further notes.", "HSE06": 0.15, "DD-r²SCAN": 0.14, "r²SCAN": 0.12}, {"member": "(0/-1)", "note": "Its own record has further notes.", "HSE06": 0.14, "DD-r²SCAN": 0.13, "r²SCAN": 0.11}, {"member": "(-1/-2)", "HSE06": 0.14, "DD-r²SCAN": 0.14, "HISS": 0.16, "r²SCAN": 0.12}]}, {"quantity": "the classical barrier to capturing an electron, in eV, where the level is in the gap and the curves give one under 2.5", "methods_and_checks": ["DFT, in supercells of 120 to 224 sites, with the screened hybrid HSE06, r²SCAN with 1/ε∞ of exact exchange (DD-r²SCAN), the middle-range hybrid HISS and plain r²SCAN. Each has its own band edges and its own curves, along the line between the two charges' minima. A small v is a vacancy. These missed their lab check: half of 16 in HSE06 were 0.12 to 2.3 eV where the measured activation energy is under 0.09, so a high one doesn't show that the real capture is slow."], "members": [{"member": "(+1/0)", "note": "Its own record has further notes. HSE06's and DD-r²SCAN's rest on an extended curve."}, {"member": "(0/-1)", "note": "Its own record has further notes. HSE06's, DD-r²SCAN's, HISS's and r²SCAN's rest on an extended curve."}, {"member": "(-1/-2)"}]}, {"quantity": "the classical barrier to capturing a hole, in eV, where the level is in the gap and the curves give one under 2.5", "methods_and_checks": ["DFT, in supercells of 120 to 224 sites, with the screened hybrid HSE06, r²SCAN with 1/ε∞ of exact exchange (DD-r²SCAN), the middle-range hybrid HISS and plain r²SCAN. Each has its own band edges and its own curves, along the line between the two charges' minima. A small v is a vacancy. These missed their lab check: half of 16 in HSE06 were 0.12 to 2.3 eV where the measured activation energy is under 0.09, so a high one doesn't show that the real capture is slow."], "members": [{"member": "(+1/0)", "note": "Its own record has further notes.", "HSE06": 0.02, "DD-r²SCAN": 0.0, "HISS": 0.0}, {"member": "(0/-1)", "note": "Its own record has further notes. HSE06's, DD-r²SCAN's, HISS's and r²SCAN's rest on an extended curve."}, {"member": "(-1/-2)", "note": "HSE06's, DD-r²SCAN's, HISS's and r²SCAN's rest on an extended curve."}]}]}